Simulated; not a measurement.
{"formula": "Nb2Si", "space_group": "I4/mcm", "property": "Bader charges", "method": {"name": "r²SCAN, with Bader's analysis of the density", "program": "our DFT code", "known_error": "In our tests on over 100 crystals, our DFT code's and VASP's mean charges of an element differed by 0.01 e in the median, and by about 0.3 e at most, in perchlorates, where our DFT code's match a calculation with all the electrons."}, "notes": ["A Bader charge is not an oxidation state: in a salt it's usually smaller, and in an alloy it also counts how the atoms share the space.", "Our own script averages the atoms' charges, and gives any maximum of the density on a bond between two like atoms of a non-metal or metalloid to those atoms.", "Electrons between the atoms, as in an electride, count as an atom's unless the density has a maximum there."], "structure": {"cell": {"a": 6.186, "c": 5.11}, "sites": [["Nb", "8h", 0.1637, 0.6637, 0], ["Si", "4a", 0, 0, 0.25]], "relaxed_in": "r²SCAN", "starting_structure": "a calculated one, made by putting other elements into a structure from the Materials Project or the Crystallography Open Database and relaxing it with the learned potential PET-OMat"}, "values": {"mean_charges_e": {"Nb": 0.65, "Si": -1.3}, "mean_basin_volumes_Å3": {"Nb": 16.1, "Si": 16.6}}, "ground_state": {"method": "r²SCAN", "program": "our DFT code", "energy_above_hull_meV_per_atom": 25, "magnetic_order": "none"}, "run_times": {"this_property": ["Our DFT code, r²SCAN single point with Bader charges (6 atoms, 864 k-points): 12 s on 4 vCPUs (AMD EPYC)."]}}